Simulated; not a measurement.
{"formula": "WRh4Pt7", "space_group": "P-1", "property": "orbital make-up of the electronic states", "method": {"name": "r²SCAN, with Löwdin's projections of the states", "program": "our DFT code", "known_error": "In our tests on 61 crystals, our DFT code and VASP agreed within 0.05 eV on a centre and 1 point on a share nine times in ten, but another choice of orbitals often changes a share by 10 to 60% of itself, and typically moves a centre by 0.1 eV, or by 0.3 for an early metal's d and 0.7 for a metal's p."}, "notes": ["Our DFT code projects the states on free atoms' orbitals, made orthogonal by Löwdin's method, and our own script averages over energy, so counts and shares are approximate.", "A shell's centre is the mean energy of the middle 80% of its filled states, over all its element's atoms, and its marks are the means around their 10% and 90% points. Its count includes its share of the bonds, so a formally empty shell has one too.", "Energies are from the Fermi level, and states are counted down to −12 eV, or −17 for W 5d. A shell may have gaps between its marks, so its centre is a mean and needn't be a level. Weight in a distant band can pull a mark far out, and the centre too.", "Densities of states are of both spins, and are converged to about 5%, except beside narrow peaks and in dips. Those at the Fermi level are averaged over about 0.1 eV, so beside a steep edge they take in its tail.", "The rest of the states lies in shells that aren't named, such as most elements' outer s, or in no orbital, as between the atoms. Most metals' empty p shells aren't projected on, so their neighbours' counts and shares take in part of that weight.", "These states are calculated without spin–orbit coupling, which would split Pt 5d and W 5d."], "structure": {"cell": {"a": 4.771, "b": 5.505, "c": 7.281, "alpha": 79.07, "beta": 70.94, "gamma": 90.04}, "sites": [["W", "1a", 0, 0, 0], ["Rh", "2i", 0.1687, 0.4136, 0.3383], ["Rh", "2i", 0.3319, 0.8338, 0.6725], ["Pt", "1c", 0, 0.5, 0], ["Pt", "2i", 0.1597, 0.9182, 0.3335], ["Pt", "2i", 0.3265, 0.3311, 0.672], ["Pt", "2i", 0.4992, 0.7527, 0]], "relaxed_in": "r²SCAN", "starting_structure": "a calculated one from the Alexandria database"}, "values": {"filled_shells": {"W 5d": {"electrons_per_atom": 4.7, "centre_eV": -3.84, "lower_mark_eV": -6.7, "upper_mark_eV": -0.8}, "Rh 4d": {"electrons_per_atom": 8.2, "centre_eV": -2.78, "lower_mark_eV": -5.7, "upper_mark_eV": -0.6}, "Pt 5d": {"electrons_per_atom": 8.9, "centre_eV": -3.89, "lower_mark_eV": -6.3, "upper_mark_eV": -1.0}}, "states_at_the_fermi_level_per_eV_per_atom": 1.23, "mean_states_per_eV_per_atom_in_ranges_from_the_fermi_level": {"−1.5 to 0 eV": 1.11, "−0.3 to 0 eV": 1.17, "0 to 0.3 eV": 1.26, "0 to 1.5 eV": 0.8}, "shares_at_the_fermi_level_percent": {"Rh 4d": 46, "Pt 5d": 45, "W 5d": 5, "the rest": 5}, "states_at_the_fermi_level_per_eV_per_atom_of_its_element": {"W 5d": 0.71, "Rh 4d": 1.69, "Pt 5d": 0.94}}, "ground_state": {"method": "r²SCAN", "program": "our DFT code", "energy_above_hull_meV_per_atom": 54, "magnetic_order": "none"}, "notes_on_the_results": {"notes": ["Within 1.5 eV of the Fermi level the density of states, per eV and atom and averaged over about 0.1 eV, is highest (1.29) at +0.15 eV. Within 1.5 eV of the Fermi level it is lowest (0.42) at the upper end of that range."]}, "run_times": {"this_property": ["Our DFT code, r²SCAN single point with density of states (12 atoms, 336 k-points, 1,800-point k-mesh for the density of states): 2.0 min on 16 vCPUs (Intel Xeon)."]}}